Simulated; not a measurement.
{"material": "amorphous Si₆₃Al₃₇ oxynitride with 24% N", "nominal_atomic_percent": {"Al": 14.12, "N": 14.84, "O": 47.0, "Si": 24.04}, "how_its_cells_were_made": "The learned potential PET-MAD-S 1.6 cooled 6 melts of about 101 atoms (starting temperature 3500 to 4300 K) at 78 to 96 K/ps, with its pressure corrected to DFT's, to 45% of their starting temperature, and then to 300 K in a few ps. VASP, in r²SCAN+rVV10 without spin, then relaxed each glass's atoms and volume at 0 K. Springs kept the hot anions from pairing. So fast a quench leaves more disorder than a real glass has, and the composition may really crystallise or unmix.", "cell": "Number 2 of 6. One cell's values scatter about the glass's.", "atoms_in_the_cell": {"Al": 13, "N": 15, "O": 47, "Si": 25}, "structure": {"method": "A learned potential's quench, last relaxed in r²SCAN+rVV10 by our DFT code.", "cubic_cell_side_angstrom": 10.646, "positions_angstrom": {"Al": [[5.52, 7.74, 4.6], [7.84, 0.42, 9.46], [8.83, 0.05, 4.23], [1.31, 6.56, 2.63], [9.8, 2.37, 9.12], [3.44, 1.97, 2.55], [10.38, 5.57, 8.79], [5.06, 6.87, 0.35], [6.85, 8.73, 10.24], [7.63, 9.49, 6.99], [4.84, 4.54, 4.5], [9.54, 7.31, 0.95], [4.98, 10.31, 0.95]], "N": [[10.22, 5.85, 6.94], [3.87, 0.44, 9.22], [6.15, 4.44, 8.1], [8.15, 9.19, 8.86], [7.85, 2.97, 6.06], [1.36, 6.24, 9.18], [10.43, 2.08, 7.35], [8.03, 2.08, 8.38], [8.81, 6.23, 2.26], [4.26, 9.04, 4.32], [9.6, 0.88, 10.11], [0.37, 6.17, 4.17], [3.98, 4.29, 6.34], [3.66, 3.3, 3.89], [2.18, 6.72, 6.53]], "O": [[0.6, 5.44, 1.41], [6.26, 9.04, 5.82], [6.52, 4.67, 4.5], [7.11, 2.48, 3.4], [7.69, 6.43, 7.47], [8.53, 0.32, 6.05], [7.83, 8.02, 0.92], [5.05, 6.77, 7.17], [2.43, 2.02, 6.24], [0.32, 7.95, 1.95], [7.38, 10.58, 3.28], [2.8, 8.51, 8.57], [8.44, 6.34, 4.93], [1.84, 2.18, 8.91], [0.21, 10.64, 1.78], [1.56, 10.34, 10.19], [6.15, 6.97, 9.5], [6.65, 7.65, 3.36], [2.85, 7.33, 2.73], [3.5, 9.85, 1.83], [4.42, 6.28, 4.84], [3.62, 5.17, 8.58], [4.28, 3.02, 9.4], [5.14, 1.1, 2.23], [1.45, 4.24, 5.55], [8.88, 8.38, 6.44], [9.11, 4.11, 3.92], [3.49, 6.25, 0.28], [5.26, 8.61, 0.43], [10.11, 8.93, 10.57], [5.38, 2.22, 7.42], [9.88, 1.39, 3.73], [0.22, 2.74, 1.48], [6.09, 6.02, 1.44], [9.42, 6.79, 9.73], [1.63, 10.64, 7.59], [0.25, 8.36, 8.12], [5.51, 0.87, 4.8], [2.09, 4.06, 10.58], [3.12, 1.86, 0.82], [6.59, 10.59, 0.01], [1.68, 9.43, 3.67], [4.21, 10.5, 6.71], [9.68, 9.27, 3.82], [6.46, 10.64, 7.98], [1.85, 1.54, 3.18], [10.23, 4.02, 9.86]], "Si": [[0.38, 1.58, 2.64], [9.39, 5.73, 3.76], [2.65, 5.44, 9.87], [4.52, 3.88, 8.03], [6.26, 6.16, 8.1], [3.77, 6.08, 6.4], [3.13, 8.9, 3.08], [6.31, 1.09, 3.39], [2.79, 3.35, 5.37], [0.61, 4.06, 0.62], [0.04, 10.46, 0.09], [1.65, 7.46, 8.05], [6.9, 3.04, 7.5], [7.68, 3.58, 4.45], [8.86, 6.79, 6.4], [8.88, 1.79, 6.77], [9.6, 8.35, 9.09], [3.18, 1.96, 9.88], [0.3, 9.27, 2.91], [4.99, 10.08, 5.36], [7.26, 6.9, 2.11], [0.86, 5.76, 5.76], [2.48, 10.07, 8.86], [1.39, 1.58, 7.41], [4.99, 0.62, 7.89]]}}, "density": {"method": "The volume that VASP's r²SCAN+rVV10 gave after the learned potential's quench.", "known_error": "It was 4% from the measured density (root mean square) in 45 oxide glasses and dense films.", "g_per_cm3": 2.77}, "thermal_conductivity": {"method": "Calculated by the harmonic theory of Allen and Feldman, in r²SCAN+rVV10 without spin, by our plane-wave PAW DFT code. That relaxed the cell's atoms again at its volume, to 0.003 eV/Å, and found its force constants by perturbation theory, at 500 eV and Γ. They were interpolated to 4×4×4 wavevectors, with the long-ranged forces of the Born charges. A mode's diffusivity sums its couplings to the others by the heat flux, and we gave that sum's delta function a Gaussian's standard deviation of 1.6 meV, which is four spacings of the lower half of the modes. The modes have Bose–Einstein statistics, and the structure is frozen at every temperature. Anharmonicity, the long free paths of sound waves, any electrons' heat and a film's interfaces are left out.", "known_error": "It usually reads low, and it failed its check on films. For about 55 bulk oxide glasses at room temperature, it gave a median 0.8 of the measured value, and 0.65 to 1.1 for eight in ten. About a quarter of those were measured as diffusivities, which we multiplied by our own heat capacities. For 19 oxide and nitride films the median was 0.8 too, but that range was 0.5 to 1.6, and it predicted the changes between one laboratory's films no better than assuming none. In–Zn and In–Ga–Zn oxides read 0.45 to 0.75, and no oxide of Hf or Zr could be checked. Other temperatures are nearly unchecked, and the cold values can be much lower still, as Si₃N₄'s was at 100 K.", "at_300_k_w_per_m_k": 1.12, "along_x_y_and_z_at_300_k_w_per_m_k": [1.26, 1.08, 1.02], "by_temperature_w_per_m_k": {"100 K": 0.46, "150 K": 0.701, "200 K": 0.882, "250 K": 1.02, "300 K": 1.12, "400 K": 1.25, "500 K": 1.34, "600 K": 1.39}}, "dielectric_response": {"method": "Perturbation theory in r²SCAN+rVV10 by our DFT code, on a shifted 2×2×2 mesh, with the ions' part from the harmonic modes at Γ. One soft mode can dominate that part in a cell.", "known_error": "These weren't themselves checked against measurements. In 356 oxide cells both constants were a median 2% above those of a method in VASP, whose static constant erred by about 25% against measured oxides. That one was 1.6 to 1.8 times too high for five of nine films with much La or Zr, and only 0.4 to 0.6 of the four highest measured constants, those of Nb₂O₅, SrTa₂O₆, LaLuO₃ and a bismuth borate.", "electronic_dielectric_constant": 2.82, "static_dielectric_constant": 6.47, "mean_born_charges_e": {"Al": 2.78, "N": -2.09, "O": -1.8, "Si": 3.19}}, "run_times": ["r²SCAN+rVV10 relaxation, perturbation theory with a field and Allen–Feldman sums in our DFT code (100 atoms): 460 s on 16 vCPUs (AMD EPYC)."]}